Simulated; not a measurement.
{"formula": "Na8As2Se", "space_group": "C2/m", "property": "relaxed structure and formation energy", "method": {"name": "r²SCAN+rVV10", "program": "dft", "known_error": "On compounds with a large volume per atom in our tests, it missed measured formation enthalpies by 0.06 eV per atom and volumes by 1.7% on average. Its competing phases and elements may have used any of our builds. Put on one zero, their energies agreed within 0.13 meV per atom in nine of ten, but about one magnetic run in fifty ended in another state."}, "notes": ["A learned potential took the relaxation's first steps, and DFT finished it. No distortion of lower symmetry was looked for, except any that an order of spins or orbitals brings, so the crystal may be unstable against one.", "The hull is built from a list of measured and predicted phases of these elements, in the same method. Most of those were relaxed by a learned potential and then loosely by DFT, which in a few left the potential's cell as it was.", "A label such as Na1 counts that element's sites, in the structure's order.", "The formation energy is relative to bcc Na, grey As and trigonal Se.", "Our list of phases has no other structure of this formula, so none was compared."], "caution": "Some of these results are doubtful; see the notes after them.", "values": {"formation_energy_eV_per_atom": -0.71, "energy_above_hull_meV_per_atom": 27, "cohesive_energy_eV_per_atom": 2.34, "band_gap_eV": 0.67, "gap_is_direct": false, "least_direct_gap_eV": 0.72, "density_g_per_cm3": 2.58, "volume_Å3_per_atom": 24.15, "magnetic_order": "none", "dimensions_of_bonding": 3, "is_polar": false, "nearest_neighbours_Å": {"Na–Se": 2.84, "Na–As": 2.91}, "neighbours": {"Na1": "1 Se at 2.84 Å and 2 As at 2.91 Å [NaSeAs₂ trigonal plane]", "Na2": "3 As (1 at 3.01 and 2 at 3.09 Å) and 1 Se at 3.03 Å [NaAs₃Se tetrahedron, angles 105 to 119°]", "Na3": "3 As (1 at 2.94 and 2 at 3.16 Å) and 2 Na at 2.97 and 3.16 Å [NaAs₃, with angles of 102 and 109°]", "Na4": "2 As at 2.92 and 3.39 Å, 2 Se at 3.01 Å and 2 Na at 3.14 Å [NaAs₂Se₂ tetrahedron, uneven bonds, angles 104 to 114°]", "As": "10 Na at 2.91 to 3.39 Å", "Se": "8 Na (2 at 2.84, 4 at 3.01 and 2 at 3.03 Å) [SeNa₈ cube]"}, "lowest_mixture_of_other_formulas": [{"formula": "Na3As", "space_group": "P6_3/mmc", "share_of_atoms": 0.727, "formation_energy_eV_per_atom": -0.544, "structure_is_from": "the Materials Project"}, {"formula": "Na2Se", "space_group": "Fm-3m", "share_of_atoms": 0.273, "formation_energy_eV_per_atom": -1.253, "structure_is_from": "the Materials Project"}], "energy_above_that_mixture_meV_per_atom": 27}, "structure": {"cell": {"a": 17.095, "b": 4.902, "c": 6.898, "beta": 113.21}, "sites": [["Na", "4i", 0.1038, 0, 0.4379], ["Na", "4i", 0.1668, 0, 0.9439], ["Na", "4i", 0.2892, 0, 0.7003], ["Na", "4i", 0.4847, 0, 0.2357], ["As", "4i", 0.3317, 0, 0.3266], ["Se", "2a", 0, 0, 0]], "relaxed_in": "r²SCAN+rVV10", "before_relaxation": {"source": "a calculated one from the Alexandria database", "space_group": "C2/m", "cell": {"a": 17.467, "b": 4.951, "c": 7.024, "beta": 112.9}, "sites": [["Na", "4i", 0.1015, 0, 0.4381], ["Na", "4i", 0.1679, 0, 0.9467], ["Na", "4i", 0.2878, 0, 0.6926], ["Na", "4i", 0.4816, 0, 0.2294], ["As", "4i", 0.3315, 0, 0.3256], ["Se", "2a", 0, 0, 0]]}}, "notes_on_the_results": {"notes": ["With a gap as narrow as this crystal's, r²SCAN+rVV10 can put the wrong valley lowest, as it does in Ge.", "Through its 2 to 3 As and 0 to 2 Se, each Na shares edges with 4 to 6 Na, and corners with 17 to 22 Na (Na–As/Se–Na 65 to 180°).", "The relaxed crystal is itself among the listed phases, one from Alexandria.", "No moments survive from a start with parallel spins.", "The band gap is indirect, from the zone-boundary point k = (1, 0, 0) to Γ. The least direct gap lies at Γ. Here k is in the reciprocal axes of the conventional cell.", "At its size, the gap in r²SCAN+rVV10 is typically 20 to 40% too narrow, by our tests, and can be under half the real one."]}, "run_times": {"relaxation_and_ground_state": ["The learned potential PET-MAD, first guess at the structure, which DFT may not use (11 atoms): 9 s on 4 vCPUs (AMD EPYC).", "r²SCAN+rVV10 single point, 2 runs (11 atoms): 15 s (48 k-points, spin-polarised) and 26 s (160 k-points) on 4 vCPUs (Intel Xeon).", "r²SCAN+rVV10 relaxation (11 atoms, 72 k-points, 5 steps): 6 s on 16 vCPUs (AMD EPYC).", "r²SCAN+rVV10 single point with band energies, 2 runs (11 atoms, 96 k-points): 18 s (bands at 10 k-points) and 20 s (bands at 157 k-points) on 4 vCPUs.", "Together these used 7.5 vCPU-minutes."]}}